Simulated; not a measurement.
{"formula": "Sr3MgIr8", "space_group": "R3m", "property": "relaxed structure and formation energy", "method": {"name": "r²SCAN", "program": "dft", "known_error": "On alloys and other crystals with few anions or none in our tests, it missed measured formation enthalpies by 0.05 eV per atom and volumes by 1.5% on average. Its competing phases and elements may have used any of our builds. Put on one zero, their energies agreed within 0.13 meV per atom in nine of ten, but about one magnetic run in fifty ended in another state."}, "notes": ["A learned potential took the relaxation's first steps, and DFT finished it. No distortion of lower symmetry was looked for, except any that an order of spins or orbitals brings, so the crystal may be unstable against one.", "The values with spin–orbit coupling rest on a further run, with no atom moved. All the others leave it out.", "The hull is built from a list of measured and predicted phases of these elements, in the same method. Most of those were relaxed by a learned potential and then loosely by DFT, which in a few left the potential's cell as it was.", "In our tests the cohesive energies of 22 transition metals missed by 0.4 eV per atom on average, and a compound carries its elements' errors in proportion.", "The states at the Fermi level are averaged over about 0.1 eV.", "A label such as Sr1 counts that element's sites, in the structure's order.", "The formation energy is relative to fcc Sr (ferromagnetic in r²SCAN, unlike the real metal; the moments lower that metal by about 8 meV per Sr atom), hcp Mg and fcc Ir.", "Our list of phases has no other structure of this formula, so none was compared."], "caution": "Some of these results are doubtful; see the notes after them.", "values": {"formation_energy_eV_per_atom": -0.279, "energy_above_hull_meV_per_atom": 89, "cohesive_energy_eV_per_atom": 5.62, "band_gap_eV": 0.0, "states_at_fermi_level_per_eV_per_atom": 0.74, "unenhanced_sommerfeld_coefficient_mJ_per_K2_per_mol_of_atoms": 1.75, "density_g_per_cm3": 13.74, "volume_Å3_per_atom": 18.38, "magnetic_order": "none", "formation_energy_with_spin_orbit_eV_per_atom": -0.286, "band_gap_with_spin_orbit_eV": 0.0, "states_at_fermi_level_with_spin_orbit_per_eV_per_atom": 0.97, "dimensions_of_bonding": 3, "is_polar": true, "nearest_neighbours_Å": {"Ir–Ir": 2.62, "Mg–Ir": 3.03, "Sr–Ir": 3.05}, "neighbours": {"Sr1": "12 Ir (3 at 3.05, 6 at 3.10 and 3 at 3.18 Å), 1 Sr at 3.27 Å and 3 Mg at 3.31 Å", "Sr2": "12 Ir (3 at 3.17, 3 at 3.21 and 6 at 3.22 Å) and 4 Sr (1 at 3.27 and 3 at 3.30 Å)", "Sr3": "12 Ir (3 at 3.17, 6 at 3.20 and 3 at 3.25 Å), 1 Mg at 3.25 Å and 3 Sr at 3.30 Å", "Mg": "12 Ir (3 at 3.03, 6 at 3.12 and 3 at 3.17 Å) and 4 Sr (1 at 3.25 and 3 at 3.31 Å)", "Ir1": "6 Ir (3 at 2.62 and 3 at 2.63 Å), 3 Mg at 3.17 Å and 3 Sr at 3.18 Å [icosahedron]", "Ir2": "6 Ir at 2.73 Å and 6 Sr at 3.17 Å [icosahedron]", "Ir3": "6 Ir at 2.62 to 2.78 Å, 4 Sr (1 at 3.05, 2 at 3.20 and 1 at 3.21 Å) and 2 Mg at 3.12 Å [icosahedron]", "Ir4": "6 Ir (3 at 2.63, 1 at 2.73 and 2 at 2.78 Å), 1 Mg at 3.03 Å and 5 Sr (2 at 3.10, 2 at 3.22 and 1 at 3.25 Å) [icosahedron]"}, "lowest_mixture_of_other_formulas": [{"formula": "SrIr2", "space_group": "P4_132", "share_of_atoms": 0.75, "formation_energy_eV_per_atom": -0.379, "structure_is_from": "our own calculations"}, {"formula": "Mg2Ir3", "space_group": "C2/m", "share_of_atoms": 0.139, "formation_energy_eV_per_atom": -0.377, "structure_is_from": "the Materials Project"}, {"formula": "MgIr3", "space_group": "Imm2", "share_of_atoms": 0.111, "formation_energy_eV_per_atom": -0.28, "structure_is_by_analogy": true}], "energy_above_that_mixture_meV_per_atom": 89}, "structure": {"cell": {"a": 5.414, "c": 26.066}, "sites": [["Sr", "3a", 0, 0, 0], ["Sr", "3a", 0, 0, 0.1255], ["Sr", "3a", 0, 0, 0.4998], ["Mg", "3a", 0, 0, 0.6245], ["Ir", "3a", 0, 0, 0.3116], ["Ir", "3a", 0, 0, 0.8117], ["Ir", "9b", 0.1624, 0.8376, 0.8987], ["Ir", "9b", 0.1714, 0.8286, 0.3916]], "relaxed_in": "r²SCAN", "before_relaxation": {"source": "a calculated one from the Alexandria database", "space_group": "R3m", "cell": {"a": 5.446, "c": 26.346}, "sites": [["Sr", "3a", 0, 0, 0], ["Sr", "3a", 0, 0, 0.1258], ["Sr", "3a", 0, 0, 0.5007], ["Mg", "3a", 0, 0, 0.6252], ["Ir", "3a", 0, 0, 0.3123], ["Ir", "3a", 0, 0, 0.8124], ["Ir", "9b", 0.1633, 0.8367, 0.899], ["Ir", "9b", 0.1707, 0.8293, 0.3925]]}}, "notes_on_the_results": {"notes": ["No lower state came from starting with parallel or opposed spins. The first, coarse run had moments, which died in the relaxation.", "Spin–orbit coupling's change in the states at the Fermi level is so large that it may come from a sharp peak in the density of states, and is then unreliable."]}, "run_times": {"relaxation_and_ground_state": ["The learned potential PET-MAD, first guess at the structure, which DFT may not use (12 atoms): 12 s on 4 vCPUs (AMD EPYC).", "r²SCAN single point, 13 runs (12 atoms): from 14 s (196 k-points, light settings) to 79 s (196 k-points, spin-polarised, light settings) on 4 vCPUs (Intel Xeon), summing to 12 min.", "r²SCAN single point, 2 runs (12 atoms, 196 k-points, spin-polarised, light settings): 22 to 29 s each on 16 vCPUs.", "r²SCAN relaxation, 2 runs (12 atoms, 196 k-points, spin-polarised): 45 s (11 steps) and 66 s (10 steps) on 16 vCPUs (AMD EPYC).", "r²SCAN single point with band energies (12 atoms, 242 k-points, bands at 98 k-points): 11 s on 16 vCPUs (AMD EPYC).", "r²SCAN single point with density of states (12 atoms, 108 k-points, 864-point k-mesh for the density of states): 11 s on 16 vCPUs (AMD EPYC).", "r²SCAN+SOC single point with density of states (12 atoms, 108 k-points, 864-point k-mesh for the density of states): 28 s on 16 vCPUs (AMD EPYC).", "Together these used 1.8 vCPU-hours."]}}